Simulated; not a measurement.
{"formula": "YAuSn", "space_group": "F-43m", "property": "Bader charges", "method": {"name": "r²SCAN, with Bader's analysis of the density", "program": "our DFT code", "known_error": "In our tests on over 100 crystals, our DFT code's and VASP's mean charges of an element differed by 0.01 e in the median, and by about 0.3 e at most, in perchlorates, where our DFT code's match a calculation with all the electrons."}, "notes": ["A Bader charge is not an oxidation state: in a salt it's usually smaller, and in an alloy it also counts how the atoms share the space.", "Our own script averages the atoms' charges, and gives any maximum of the density on a bond between two like atoms of a non-metal or metalloid to those atoms.", "The values leave out spin–orbit coupling.", "The remaining notes are on the crystal's structure and ground state.", "In an intermetallic compound, boride, carbide or silicide of a transition metal, the gap in r²SCAN can be too wide as well as too narrow.", "With spin–orbit coupling a gap in r²SCAN is usually too narrow, so it needn't be nearer the real one than the gap without."], "values": {"mean_charges_e": {"Y": 1.76, "Au": -1.56, "Sn": -0.2}, "mean_basin_volumes_Å3": {"Y": 16.2, "Au": 29.4, "Sn": 29.5}}, "structure": {"cell": {"a": 6.697}, "sites": [["Y", "4a", 0, 0, 0], ["Au", "4c", 0.25, 0.25, 0.25], ["Sn", "4b", 0.5, 0.5, 0.5]], "relaxed_in": "r²SCAN", "starting_structure": "a calculated one from the Alexandria database"}, "ground_state": {"method": "r²SCAN", "program": "our DFT code", "energy_above_hull_meV_per_atom": 0, "magnetic_order": "none"}, "notes_on_the_results": {"notes": ["The remaining notes are on the crystal's structure and ground state.", "Spin–orbit coupling takes the ground state's density of states at the Fermi level from 0.00 to 0.03 per eV per atom."]}, "run_times": {"this_property": ["Our DFT code, r²SCAN single point with Bader charges (3 atoms, 8×8×8 k-mesh): 5 s on 4 vCPUs (AMD EPYC)."]}}